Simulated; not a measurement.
{"formula": "YSc2SnC", "space_group": "P4/mmm", "property": "Bader charges", "method": {"name": "r²SCAN, with Bader's analysis of the density", "program": "our DFT code", "known_error": "In our tests on over 100 crystals, our DFT code's and VASP's mean charges of an element differed by 0.01 e in the median, and by about 0.3 e at most, in perchlorates, where our DFT code's match a calculation with all the electrons."}, "notes": ["A Bader charge is not an oxidation state: in a salt it's usually smaller, and in an alloy it also counts how the atoms share the space.", "Our own script averages the atoms' charges, and gives any maximum of the density on a bond between two like atoms of a non-metal or metalloid to those atoms.", "Electrons between the atoms, as in an electride, count as an atom's unless the density has a maximum there.", "The values leave out spin–orbit coupling."], "values": {"mean_charges_e": {"Y": 1.59, "Sc": 1.52, "Sn": -2.23, "C": -2.39}, "mean_basin_volumes_Å3": {"Y": 15.6, "Sc": 12.3, "Sn": 42.0, "C": 18.6}}, "structure": {"cell": {"a": 4.565, "c": 4.841}, "sites": [["Y", "1a", 0, 0, 0], ["Sc", "2e", 0, 0.5, 0.5], ["Sn", "1c", 0.5, 0.5, 0], ["C", "1b", 0, 0, 0.5]], "relaxed_in": "r²SCAN", "starting_structure": "a calculated one from the Alexandria database"}, "ground_state": {"method": "r²SCAN", "program": "our DFT code", "energy_above_hull_meV_per_atom": 26, "magnetic_order": "none"}, "run_times": {"this_property": ["Our DFT code, r²SCAN single point with Bader charges (5 atoms, 864 k-points): 13 s on 4 vCPUs (AMD EPYC)."]}}